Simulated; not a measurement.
{"material": "ZrO2 with La on 6.25% of the cation sites and compensating vacancies on 1.56% of the O sites, as a (111) film at +3% biaxial strain", "wanted": "its permittivity, stiffness and piezoelectric constants", "series": ["Fluorite oxides with 2 La on cation sites and 1 anion vacancy, in a cell of 32 formula units, as a (111) film at +3% strain: the host changes", "ZrO2 with 2 X on cation sites and 1 anion vacancy, in a cell of 32 formula units, as a (111) film at +3% strain: the element X changes", "ZrO2 with 2 La on cation sites and 1 anion vacancy, in a cell of 32 formula units, as a (111) film: the strain changes"], "method": "Plane-wave PAW DFT in our DFT code, at 0 K, in a neutral periodic cell of 32 formula units, Zr30La2O63, with a smooth cutoff centred at 570 eV (510 in HSE06). Structures were searched with the learned potential PET-MAD, and relaxed on the forces of r²SCAN+rVV10. The cations are in one fixed quasi-random arrangement. Vacancies and guest anions are on the lowest sites that a search of each stress-free phase found. The search for the tetragonal phase leans against forms in which Hf and Zr lose their eighth bond, so such a form can lie lower. The film is a bulk cell with no surfaces, whose plane is held at this strain from the same composition's stress-free polar phase (positive is tensile). It can stretch and shear out of that plane. The other phases are clamped to that plane, each in the lowest of the orientations that fit it best. One that wasn't found may last in an orientation that fits less well. Values in r²SCAN, PBEsol and LDA are each relaxed again in that functional, on its own lattice. Gaps are between the last filled and the first empty level on four k-points that include Γ, after a search for lower electronic states, and HSE06's are on the r²SCAN+rVV10 structures. Optical permittivities and Born charges are by perturbation theory, on k-points that our DFT code refines. The ions' harmonic response, the stiffness and the Berry phases are by finite differences on the k-point (¼, ¼, ¼).", "definitions": "Permittivities are relative and at fixed strain, stiffnesses are at fixed field, and piezoelectric constants are the proper ones. All are those of one domain, with no part from moving walls, hopping defects or a change of phase. Axes 1, 2 and 3 are x, y and z, which lie along or near each cell's a, b and c. In the polar phase a is the long axis, and c points along the polarisation as counted from the fluorite structure. The tetragonal phase has a cell like the fluorite's, and its fourfold axis is that of its largest shift, which is usually a. d33f is along the normal of the film, with the plane across it clamped. A mean is a third of the trace. Stiffnesses are the slopes of the stress in the strained state, and C13 is that of σ3. The effective polar frequency is that at which one vibration with all the Born charges' strength would give the ions' part of the permittivity. The shifts are means along axis 3, for a field or a strain along it, and linearity is tested only there. Coordinations are Hoppe's effective ones.", "known_errors": ["Mean errors of r²SCAN+rVV10 against measurements at room temperature, with marks that were set beforehand: monoclinic and polar fluorites' static permittivity, 17% on 4 values (mark 25%); bulk yttria-stabilised zirconia's static permittivity, 21% on 4 values (mark 20%) and 44% on 1 change with doping, which misses; doped tetragonal and cubic films' static permittivity, 41% on 6 values (mark 25%), which misses; yttria-stabilised zirconia's optical permittivity, 9% on 1 value (mark 10%).", "For HfO2 and its alloys alone, the sizes were off by these amounts: static permittivity −31 to +145% (8 values).", "For ZrO2 and its alloys alone, the sizes were off by these amounts: static permittivity −11 to +27% (6 values); optical permittivity +9% (1 value).", "Laboratories differ by up to about half on these permittivities. Stiffnesses, piezoelectric constants, strained films and uncompensated vacancies weren't checked against measurements.", "Against denser k-meshes, in one or two doped cells, the semilocal permittivities, stiffnesses and e33 moved by 0.2% at most, and the shears' e by under 2%, but the one k-point splits tetragonal HfO2's two equal principal values by up to 6%.", "In 16 polar cells VASP, along our DFT code's patterns of shifts, differed on average by 2.9% in the ions' part of ε33, 3.7% in e33 and 0.6% in C33.", "In 3 doped hafnias, the standard deviation between two or three quasi-random arrangements was 0 to 2% in the monoclinic phase's mean static permittivity, 1 to 5% in the polar one's, 18 to 39% in the tetragonal one's and 7 to 43% in e33.", "In 5 doped zirconias, the standard deviation between two or three quasi-random arrangements was 0 to 1% in the monoclinic phase's mean static permittivity, 1 to 10% in the polar one's, 2 to 7% in the tetragonal one's and 3 to 32% in e33."], "doubts": ["Some of these results are doubtful; see the notes after them."], "phases": {"polar orthorhombic (Pca2₁)": {"not_found": "It distorted past our own limits for counting it as that phase, or changed its variant. It ended 0.34 Å rms from the pure polar phase, with 4 atoms over 0.7 Å from its sites, and 46% of the way to the tetragonal phase."}, "tetragonal (P4₂/nmc)": {"orientation": "It has its fourfold axis at about 55° to the film's normal.", "mean_static_permittivity": {"r²SCAN+rVV10": 43.1, "r²SCAN": 46.1, "PBEsol": 60.6, "LDA": 40.0}, "static_permittivity_normal_to_the_film": {"r²SCAN+rVV10": 24.8, "r²SCAN": 25.6, "PBEsol": 25.7, "LDA": 24.0}, "static_permittivity's_principal_values": {"r²SCAN+rVV10": [20.9, 29.6, 78.9], "r²SCAN": [20.9, 28.7, 88.7], "PBEsol": [22.3, 29.6, 129.9], "LDA": [21.5, 29.5, 69.1]}, "mean_optical_permittivity": {"r²SCAN+rVV10": 4.94, "r²SCAN": 4.9, "PBEsol": 5.38, "LDA": 5.39}, "gap_eV": {"r²SCAN+rVV10": 4.26, "r²SCAN": 4.3, "PBEsol": 3.79, "LDA": 3.78, "HSE06": 5.38}, "lattice_constants_A": {"r²SCAN+rVV10": [5.298, 5.17, 5.183], "r²SCAN": [5.319, 5.185, 5.197], "PBEsol": [5.274, 5.158, 5.175], "LDA": [5.222, 5.123, 5.134]}, "share_of_Hf_and_Zr_with_eight_bonds_of_those_that_vacancies_allow": {"r²SCAN+rVV10": 0.27, "r²SCAN": 0.11, "PBEsol": 0.23, "LDA": 0.3}, "what_explains_them_in_r²SCAN+rVV10": {"angles_deg": [91.9, 92.9, 92.6], "volume_per_cation_site_A3": 35.39, "density_g_per_cm3": 5.898, "by_element": {"La": {"coordination": 7.5, "bond_A": 2.447, "bader_charge_e": 2.16, "mean_born_charge_e": 4.25, "shift_against_O_pm_per_MV_per_cm": 3.29}, "Zr": {"coordination": 6.2, "bond_A": 2.141, "bader_charge_e": 2.68, "mean_born_charge_e": 5.33, "shift_against_O_pm_per_MV_per_cm": 3.03}, "O": {"coordination": 3.2, "bond_A": 2.152, "bader_charge_e": -1.35, "mean_born_charge_e": -2.67}}, "mean_stress_in_the_plane_GPa": 4.5, "anions'_mean_tetragonal_shift_along_a_b_c_A": [0.28, 0.03, 0.0], "vacancies'_and_guest_anions'_sites": [{"what": "anion vacancy", "bonded_sites": ["La", "Zr", "Zr", "Zr"], "nearest_dopant_A": 2.1}], "effective_polar_frequency_per_cm": 213, "ions'_part_of_the_permittivity_33": {"linear": 47.5, "between fields of ±1 MV/cm": 67.3}}}, "monoclinic (P2₁/c)": {"orientation": "It has its long axis (when stress-free) at about 55° to the film's normal, its twofold axis at about 55° to the film's normal and the normal within its obtuse angle.", "mean_static_permittivity": {"r²SCAN+rVV10": 22.3, "r²SCAN": 22.8, "PBEsol": 23.2, "LDA": 21.7}, "static_permittivity_normal_to_the_film": {"r²SCAN+rVV10": 22.2, "r²SCAN": 22.6, "PBEsol": 22.9, "LDA": 21.5}, "static_permittivity's_principal_values": {"r²SCAN+rVV10": [18.8, 22.8, 25.2], "r²SCAN": [19.0, 23.4, 26.1], "PBEsol": [19.3, 23.9, 26.4], "LDA": [18.3, 22.3, 24.4]}, "mean_optical_permittivity": {"r²SCAN+rVV10": 4.97, "r²SCAN": 4.93, "PBEsol": 5.4, "LDA": 5.4}, "gap_eV": {"r²SCAN+rVV10": 3.99, "r²SCAN": 4.04, "PBEsol": 3.53, "LDA": 3.48, "HSE06": 5.05}, "lattice_constants_A": {"r²SCAN+rVV10": [5.197, 5.383, 5.04], "r²SCAN": [5.219, 5.392, 5.054], "PBEsol": [5.184, 5.374, 5.024], "LDA": [5.134, 5.34, 4.986]}, "what_explains_them_in_r²SCAN+rVV10": {"angles_deg": [91.0, 95.8, 91.3], "volume_per_cation_site_A3": 35.05, "density_g_per_cm3": 5.956, "by_element": {"La": {"coordination": 6.1, "bond_A": 2.379, "bader_charge_e": 2.14, "mean_born_charge_e": 4.34, "shift_against_O_pm_per_MV_per_cm": 0.84}, "Zr": {"coordination": 6.6, "bond_A": 2.145, "bader_charge_e": 2.67, "mean_born_charge_e": 5.29, "shift_against_O_pm_per_MV_per_cm": 0.68}, "O": {"coordination": 3.3, "bond_A": 2.148, "bader_charge_e": -1.34, "mean_born_charge_e": -2.66}}, "mean_stress_in_the_plane_GPa": 1.1, "vacancies'_and_guest_anions'_sites": [{"what": "anion vacancy", "bonded_sites": ["La", "Zr", "Zr"], "nearest_dopant_A": 2.1}], "effective_polar_frequency_per_cm": 320, "ions'_part_of_the_permittivity_33": {"linear": 18.5, "between fields of ±1 MV/cm": 18.6}}}}, "changes": {"from": "ZrO2 with La on 6.25% of the cation sites and compensating vacancies on 1.56% of the O sites, as a (111) film at 0% biaxial strain", "the tetragonal phase's static permittivity normal to the film, with its fourfold axis at about 55° to the film's normal": {"r²SCAN+rVV10": -24.2, "r²SCAN": -23.1, "PBEsol": -21.5, "LDA": -25.3, "methods_agree_on_the_sign": "yes"}, "the monoclinic phase's static permittivity normal to the film, with its long axis (when stress-free) at about 55° to the film's normal, its twofold axis at about 55° to the film's normal and the normal within its obtuse angle": {"r²SCAN": -2.2, "PBEsol": -1.9, "LDA": -1.7, "methods_agree_on_the_sign": "yes", "note": "In at least one method the other case's monoclinic cell is far from its pure phase."}}, "r²SCAN+rVV10_structure_of_the_tetragonal_phase": {"cell_A": [[10.593, -0.145, -0.205], [-0.325, 10.333, -0.205], [-0.325, -0.145, 10.36]], "fractional_positions": {"La": "0.0074 0.9828 0.9976; 0.2330 0.5129 0.2429", "Zr": "0.0105 0.9995 0.5036; 0.9751 0.2596 0.2610; 0.9946 0.2436 0.7522; 0.9954 0.4811 0.9954; 0.9953 0.4989 0.5139; 0.0114 0.7616 0.2649; 0.0220 0.7393 0.7530; 0.2671 0.9882 0.2466; 0.2569 0.0103 0.7450; 0.2407 0.2436 0.0083; 0.2293 0.2598 0.4896; 0.2466 0.4850 0.7567; 0.2743 0.7631 0.9797; 0.2450 0.7462 0.5103; 0.5062 0.0109 0.0167; 0.5027 0.0088 0.5227; 0.4813 0.2623 0.2754; 0.4938 0.2555 0.7774; 0.5086 0.4933 0.0196; 0.5050 0.4927 0.5199; 0.4998 0.7641 0.2582; 0.4965 0.7508 0.7509; 0.7625 0.9785 0.2324; 0.7595 0.9743 0.7302; 0.7562 0.2267 0.9950; 0.7415 0.2392 0.4988; 0.7375 0.4872 0.2599; 0.7429 0.4821 0.7599; 0.7362 0.7417 0.9815; 0.7379 0.7349 0.4959", "O": "0.1705 0.1041 0.1218; 0.0731 0.1436 0.3808; 0.1610 0.1189 0.6131; 0.1099 0.1302 0.8564; 0.0881 0.3435 0.1165; 0.1229 0.3865 0.3880; 0.0906 0.3720 0.6346; 0.1418 0.3807 0.8851; 0.0885 0.6437 0.4053; 0.1537 0.6184 0.6404; 0.1048 0.6291 0.9012; 0.1378 0.8336 0.1342; 0.1605 0.8899 0.3852; 0.1021 0.8686 0.6257; 0.1635 0.8745 0.8644; 0.4129 0.1246 0.1407; 0.3258 0.1466 0.3727; 0.4078 0.1237 0.6449; 0.3528 0.1300 0.8884; 0.3523 0.3712 0.1197; 0.3838 0.3928 0.3842; 0.3419 0.3776 0.6280; 0.3942 0.3885 0.8761; 0.4009 0.6344 0.1039; 0.3373 0.6863 0.3525; 0.4035 0.6356 0.5995; 0.3450 0.6420 0.8430; 0.3721 0.8821 0.1190; 0.4258 0.9164 0.3587; 0.3543 0.8824 0.6247; 0.4081 0.8788 0.8763; 0.6591 0.1111 0.1233; 0.5744 0.1454 0.4009; 0.6618 0.1098 0.6275; 0.5973 0.1305 0.8853; 0.5895 0.3750 0.1527; 0.6386 0.3835 0.3981; 0.5915 0.3671 0.6477; 0.6455 0.3746 0.8977; 0.6673 0.6115 0.1190; 0.5830 0.6234 0.3782; 0.6555 0.6113 0.6291; 0.5897 0.6214 0.8738; 0.6117 0.8650 0.1105; 0.6653 0.8650 0.3591; 0.6011 0.8602 0.6116; 0.6512 0.8688 0.8570; 0.8956 0.1267 0.1233; 0.8188 0.1418 0.3555; 0.9065 0.1290 0.6107; 0.8471 0.1072 0.8633; 0.8393 0.3812 0.1247; 0.8808 0.3882 0.3788; 0.8412 0.3783 0.6273; 0.8870 0.3502 0.8723; 0.0207 0.5950 0.1536; 0.8398 0.6439 0.3589; 0.9015 0.6284 0.6285; 0.8447 0.5938 0.9065; 0.8608 0.8379 0.1177; 0.9186 0.9114 0.3450; 0.8500 0.8829 0.5862; 0.8890 0.8406 0.8417"}}, "notes_on_the_results": {"doubts": ["In every method the tetragonal cell has distorted with the cell's own period, and only 11 to 30% of the Hf and Zr that could have eight bonds keep them. That can halve its permittivity.", "The tetragonal phase's ions don't respond linearly to fields of ±1 MV/cm in r²SCAN+rVV10, so its linear values may hold only for much smaller ones."]}, "run_times": ["one phase's search with PET-MAD, and its r²SCAN+rVV10 relaxations in our DFT code, 6 runs (95 atoms): 707 to 3,604 s each on 4 vCPUs (AMD EPYC).", "one phase's r²SCAN+rVV10 relaxations in our DFT code as a clamped film, with starts and steps from PET-MAD, 3 runs (95 atoms): 147 to 415 s each on 8 vCPUs (AMD EPYC).", "r²SCAN+rVV10 relaxations and responses to fields and strains, for 2 phases, in our DFT code (95 atoms): 1,404 s on 16 vCPUs (AMD EPYC).", "the phases relaxed again in r²SCAN, in our DFT code, with steps from PET-MAD (95 atoms): 138 s on 8 vCPUs (AMD EPYC).", "r²SCAN relaxations and responses to fields and strains, for 2 phases, in our DFT code (95 atoms): 1,458 s on 16 vCPUs (Intel Xeon).", "the phases relaxed again in PBEsol, in our DFT code, with steps from PET-MAD (95 atoms): 479 s on 8 vCPUs (Intel Xeon).", "PBEsol relaxations and responses to fields and strains, for 2 phases, in our DFT code (95 atoms): 408 s on 16 vCPUs (AMD EPYC 9R45).", "the phases relaxed again in LDA, in our DFT code, with steps from PET-MAD (95 atoms): 126 s on 8 vCPUs (Intel Xeon).", "LDA relaxations and responses to fields and strains, for 2 phases, in our DFT code (95 atoms): 273 s on 16 vCPUs (AMD EPYC).", "HSE06 single points in our DFT code, with a search for lower electronic states (95 atoms): 903 s on 16 vCPUs (Intel Xeon)."]}